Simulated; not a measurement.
{"formula": "Sr2BiFeO6", "space_group": "P2_1/c", "property": "effective masses", "method": {"name": "r²SCAN+U without spin–orbit coupling or phonons, as the bare bands' conductivity masses, averaged over each edge's carriers at 300 K", "program": "The DFT code and BoltzTraP2 26.3.1", "known_error": "We have no test on magnets, whose masses depend strongly on the functional and the U."}, "notes": ["A carrier's mass is the harmonic mean over directions.", "The distance to the next band is the least at one k-point, among the states within 0.1 eV of the edge.", "The moments are held in their order, which a real crystal may have lost at 300 K. Another order, even of nearly the same energy, can halve or double a heavy mass.", "Values are capped at 50 mₑ. A heavier mass is only rough, and the interpolation's noise can make it far too light.", "These masses can depend strongly on the U, and with the same U two codes differed by a quarter in one of our tests. Real carriers in such a crystal may hop as small polarons, which are left out.", "Coordinates of k are in the reciprocal axes of the conventional cell.", "The remaining notes are on the crystal's structure and ground state.", "In our tests on oxides, the gap in r²SCAN with a U missed measured ones by 0.5 eV on average, and was about as often too wide as too narrow.", "r²SCAN+U can choose the wrong magnetic order, or give one to a crystal that really has none."], "caution": "Some of these results are doubtful; see the notes after them.", "structure": {"cell": {"a": 5.726, "b": 5.735, "c": 9.886, "beta": 125.24}, "sites": [["Sr", "4e", 0.2567, 0.0287, 0.7507], ["Bi", "2a", 0, 0, 0], ["Fe", "2d", 0.5, 0, 0.5], ["O", "4e", 0.1898, 0.013, 0.2559], ["O", "4e", 0.2571, 0.7122, 0.0349], ["O", "4e", 0.3237, 0.2223, 0.0354]], "relaxed_in": "r²SCAN+U (U = 2.5 eV on Fe)", "starting_structure": "a calculated one from the Alexandria database"}, "values": {"electron_mass_mₑ": 0.65, "electron_masses_by_direction_mₑ": {"at 8° from the normal to the ab plane": 0.59, "at 8° from a": 0.66, "along b": 0.71}, "electron_density_of_states_mass_mₑ": 0.65, "effective_density_of_conduction_states_at_300_K_per_cm3": 1.3e+19, "conduction_bottom_at": "zone-boundary point k = (0.5, 0.5, 0)", "distance_to_the_next_conduction_band_of_its_spin_eV": 0.81, "hole_mass_mₑ": 0.83, "hole_masses_by_direction_mₑ": {"along b": 0.5, "along a": 0.62, "normal to the ab plane": "over 50"}, "hole_density_of_states_mass_mₑ": 2.0, "effective_density_of_valence_states_at_300_K_per_cm3": 7.3e+19, "valence_top_at": "zone-boundary point k = (0, 0, 0.5)", "distance_to_the_next_valence_band_of_its_spin_eV": 0.56}, "ground_state": {"method": "r²SCAN+U", "program": "dft", "energy_above_hull_meV_per_atom": 0, "magnetic_order": "antiferromagnetic"}, "notes_on_the_results": {"notes": ["Holes, whose edge lies at the zone-boundary point k = (0, 0, 0.5): 0.50 mₑ along b, 0.62 along a and 12000 normal to the ab plane, with a harmonic mean of 0.83. Their density-of-states mass, with all bands and valleys, is 2.03 mₑ. At the edge's own wavevector, the next band of its spin lies 0.80 eV lower. Among the states within 0.1 eV of the edge, that vertical distance falls to about 0.56 eV.", "HSE06 puts the conduction bottom at Γ, so the electrons' masses may differ from these.", "HSE06 puts the valence top at Γ, so the holes' masses may differ from these.", "The gap of these bands, 1.15 eV, is well under HSE06's, 1.94, but HSE06 can overstate the gaps of such compounds, so either may be the nearer."]}, "run_times": {"this_property": ["r²SCAN+U single point with band energies, 6 runs (20 atoms, 150 k-points, spin-polarised): from 25 s (bands at 1 k-point) to 57 s (bands at 320 k-points) on 16 vCPUs (AMD EPYC), summing to 4.5 min.", "BoltzTraP2, band interpolation and Boltzmann transport (20 atoms, 4 bands, 613 irreducible k-points): 9 s on 4 vCPUs (AMD EPYC).", "Together these used 73 vCPU-minutes."]}}